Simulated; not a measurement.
{"formula": "W3MoSe4S4", "space_group": "P3m1", "property": "spin–orbit splittings at the band edges", "method": {"name": "r²SCAN with spin–orbit coupling", "program": "dft", "known_error": "In our tests on 11 semiconductors with no atom heavier than tellurium, r²SCAN's split-off energies were typically 5% under the measured ones (in Carrier and Wei, arXiv:cond-mat/0403409), while its gaps are usually too narrow, and its spin splittings have had only one test against measurement (Sakano et al., arXiv:1205.3005)."}, "notes": ["The bands, and so the gap, were made self-consistent with spin–orbit coupling, with no atom moved.", "The remaining notes are on the crystal's structure and ground state.", "With spin–orbit coupling a gap in r²SCAN+rVV10 is usually too narrow, so it needn't be nearer the real one than the gap without."], "caution": "The crystal's structure or ground state is in some doubt; see the notes after the results.", "structure": {"cell": {"a": 3.234, "c": 25.621}, "sites": [["W", "1a", 0, 0, 0], ["W", "1a", 0, 0, 0.4908], ["W", "1b", "1/3", "2/3", 0.741], ["Mo", "1b", "1/3", "2/3", 0.2495], ["Se", "1a", 0, 0, 0.6751], ["Se", "1a", 0, 0, 0.807], ["Se", "1b", "1/3", "2/3", 0.0659], ["Se", "1b", "1/3", "2/3", 0.934], ["S", "1a", 0, 0, 0.1895], ["S", "1a", 0, 0, 0.3094], ["S", "1b", "1/3", "2/3", 0.4306], ["S", "1b", "1/3", "2/3", 0.551]], "relaxed_in": "r²SCAN+rVV10", "starting_structure": "a calculated one from the Alexandria database"}, "values": {"r²SCAN_gap_without_the_coupling_eV": 0.55, "r²SCAN_gap_with_the_coupling_eV": 0.42, "valence_top_at": "K", "conduction_bottom_at": "K", "valence_spin_splitting_meV": 5, "conduction_spin_splitting_meV": 3}, "ground_state": {"method": "r²SCAN+rVV10", "program": "dft", "energy_above_hull_meV_per_atom": 29, "magnetic_order": "none"}, "notes_on_the_results": {"notes": ["Without the coupling, neither edge is a threefold level that lies clear of the other bands, so no split-off energy is given.", "Spins at the valence edge: the band's two branches lie 5.1 meV apart. The edge is a valley away from the k-points at which time reversal makes them meet, so it has no linear coefficient.", "Spins at the conduction edge: the band's two branches lie 3.1 meV apart. The edge is a valley away from the k-points at which time reversal makes them meet, so it has no linear coefficient.", "The remaining notes are on the crystal's structure and ground state.", "The crystal's relaxation moved far from the starting structure.", "Another structure of this formula, one from the Materials Project in space group P3m1 too but with its atoms arranged differently, lies 15 meV per atom below the crystal.", "At its size, the gap in r²SCAN+rVV10 is typically 20 to 40% too narrow, by our tests, and can be under half the real one."]}, "run_times": {"this_property": ["r²SCAN single point, 2 runs (12 atoms): 6 s (49 k-points) and 20 s (225 k-points) on 4 vCPUs (AMD EPYC).", "r²SCAN single point with band energies (12 atoms, 144 k-points, bands at 122 k-points): 19 s on 16 vCPUs (AMD EPYC).", "r²SCAN single point with band energies (12 atoms, 144 k-points, bands at 42 k-points): 23 s on 4 vCPUs (AMD EPYC).", "r²SCAN+SOC single point with band energies (12 atoms, 144 k-points, with a search for the band edges over many further k-points): 47 s on 16 vCPUs (AMD EPYC).", "Together these used 21 vCPU-minutes."]}}